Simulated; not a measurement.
{"formula": "CaCrO3", "space_group": "Pnma", "property": "lattice thermal conductivity", "of": {"temperature_K": 600}, "method": {"name": "the phonons' Boltzmann equation with three-phonon, four-phonon and isotope scattering but none by spins, and wave-like tunnelling between branches, on forces from r²SCAN+U", "program": "The DFT code, phono3py 4.13 and FourPhonon 1.3, with our own scripts for the force constants", "known_error": "Our test against measurement left out runs that failed such a check."}, "notes": ["Those differ slightly, which adds to the error of any difference between the runs, and can by itself fail a check.", "The crystal is taken as perfectly ordered, and any mixing of its elements on one kind of site, as in a solid solution, would usually lower the conductivity, and greatly if their masses differ widely.", "The forces are those of the antiferromagnetic state that was calculated, at 0 K. Heat that the spins carry is left out, and so is their scattering of phonons. That scattering would lower the lattice's part, above all where the spins are disordered. In our test at 300 K, MnF₂, MnO and MnTe, and NiO and Fe₂O₃ with a U, came out at 0.7 to 1.4 times their measured conductivities, but Cr₂O₃ at 3.4 times.", "An element's sites are numbered in the order in which the structure lists them.", "Wavevectors q are in the reciprocal axes of the conventional cell.", "The remaining notes are on the crystal's structure and ground state.", "r²SCAN+U can choose the wrong magnetic order, or give one to a crystal that really has none."], "caution": "Some of these results are doubtful; see the notes after them.", "values": {"conductivity_W_per_m_K": null}, "structure": {"cell": {"a": 5.376, "b": 7.401, "c": 5.272}, "sites": [["Ca", "4c", 0.0398, 0.25, 0.4931], ["Cr", "4a", 0, 0, 0], ["O", "4c", 0.4861, 0.25, 0.5682], ["O", "8d", 0.2065, 0.536, 0.7178]], "relaxed_in": "r²SCAN+U (U = 1 eV on Cr)", "starting_structure": "a calculated one from the Materials Project"}, "ground_state": {"method": "r²SCAN+U", "program": "dft", "energy_above_hull_meV_per_atom": 46, "magnetic_order": "antiferromagnetic"}, "notes_on_the_results": {"notes": ["The conductivity isn't settled, since the fitted force constants miss the cubic forces by 43.1%, where the limit is 25%. That is a failure of the fit, which in a magnet or a metal can come of the electrons changing their state as the atoms move.", "The solution itself came to 3.76 W/(m K), as a mean over directions. That and the figures below may be far off, and count as no values. The force constants were fitted to the forces in 70 randomly displaced supercells, with Born charges found by perturbation theory with PBEsol+U, on the crystal as relaxed in that, with a U of 2.8 eV on Cr.", "By direction, the solution came to 3.41 W/(m K) along a, 4.42 along b and 3.44 along c.", "The heat capacity is 3.68 MJ/(m³ K). In displacements as large as classical thermal motion's, the cubic forces are 23% of the harmonic ones. The strongest bonds set that figure, which says little of a loosely held atom. Over all the modes, most of which carry little heat, the phonons' widths are on average 4.9% of their frequencies. Four-phonon collisions make 9% of the scattering of those that carry the heat.", "Half of the heat is carried by phonons below 101 cm⁻¹, and nine tenths below 331, in a spectrum that reaches 775. Half is carried by free paths of over 8.4 nm, in modes that hold 0.82% of the heat capacity. Half is carried by phonons that are faster than 3.9 km/s, and half by those that live longer than 1.8 ps. These medians follow whichever modes still carry the heat, so more scattering can raise them.", "By frequency, in steps of 50 cm⁻¹ from zero, the shares of the heat are 13, 34, 19, 7, 9, 6, 3, 2 and 3%, with 4% above 450. By branch, counted from the lowest at each wavevector, the first 6 carry 20, 21, 21, 3, 2 and 1%, and the other 54 together 32%.", "These are the 8 modes with the largest shares of the heat on this mesh of 315 wavevectors, each with its number of equivalent wavevectors, its frequency, speed and lifetime, and their joint share: branch 3 at q = (0, 0, 1/9), ×2, 60 cm⁻¹, 8.3 km/s, 11 ps, 5.2%; branch 3 at q = (1/7, 0, 0), ×2, 71 cm⁻¹, 7.5 km/s, 7.1 ps, 3.8%; branch 3 at q = (1/7, 1/5, 0), ×4, 107 cm⁻¹, 7.8 km/s, 2.8 ps, 2.6%; branch 2 at q = (1/7, 0, 0), ×2, 44 cm⁻¹, 4.8 km/s, 12 ps, 2.5%; branch 3 at q = (0, 1/5, 1/9), ×4, 101 cm⁻¹, 8.4 km/s, 2.3 ps, 2.5%; branch 1 at q = (1/7, 1/5, 1/9), ×8, 65 cm⁻¹, 4.4 km/s, 4.6 ps, 2.5%; branch 3 at q = (1/7, 0, 1/9), ×4, 92 cm⁻¹, 7.3 km/s, 3.0 ps, 2.3%; branch 1 at q = (0, 1/5, 0), ×2, 46 cm⁻¹, 4.9 km/s, 10 ps, 2.3%. The modes nearest Γ also stand for the longer waves that the mesh misses, so their shares, and those of the lowest frequencies, depend on the mesh.", "It would be 8% higher without four-phonon scattering, the same with one isotope of each element, and 1% lower by relaxation times, which treat every collision as resisting the flow. Tunnelling between modes gives 29% of it, or 1.1 W/(m K), which is left out of the shares of the heat above. Our own correction for the longest sound waves, which phono3py's mesh samples poorly, gives 11% of the conductivity. In grains of 100 nm, whose walls scatter every phonon, it is 3.35 W/(m K), or 89% as much. Of the heat in those grains, tunnelling aside, half is carried below 114 cm⁻¹ and nine tenths below 360, and the lowest three branches carry 56%. With the bulk crystal's tunnelling, the conductivity within such a grain is 3.02 W/(m K) along a, 4.04 along b and 3.00 along c. Tunnelling isn't calculated again for the mean values without four-phonon scattering, with one isotope of each element and in grains, but is held at 1.1 W/(m K).", "By the fitted force constants, the lowest optical mode at Γ is 100 cm⁻¹, moving the atoms mostly along b, with 75% of its kinetic energy on Cr, 13% on Ca and 12% on O (12% on O2); and the lowest mode of the waves that double the cell, at q = (0, 1/2, 0), is 104 cm⁻¹, moving the atoms mostly along a, with 37% of its kinetic energy on Cr, 36% on Ca and 27% on O (22% on O2).", "At 600 K its phonons are strongly damped. Heat then also shifts their frequencies, which is left out, and can change the value by a third or more.", "A separate calculation of its harmonic spectrum, by frozen waves, found no imaginary mode at its own wavevectors.", "The remaining notes are on the crystal's structure and ground state.", "In our tests on oxides of tetravalent or pentavalent Cr, so narrow a gap in r²SCAN with a U was typically a quarter of HSE06's. So it may be several times too narrow, though the only one that we could set against measurement was too wide."]}, "run_times": {"this_property": ["Drawing of randomly displaced supercells: 2 s on 4 vCPUs (Intel Xeon).", "r²SCAN+U single point, 72 runs (spin-polarised): from 47 s (60 atoms, 12 k-points) to 15 min (100 atoms, 18 k-points) on 16 vCPUs, summing to 4.1 h.", "r²SCAN+U single point, with its SCF unconverged, 2 runs (spin-polarised): 14 min (100 atoms, 2×2×2 k-mesh) and 17 min (80 atoms, 12 k-points) on 16 vCPUs (AMD EPYC).", "r²SCAN+U single point, 2 runs (spin-polarised): 41 min (80 atoms, 12 k-points) and 78 min (100 atoms, 2×2×2 k-mesh) on 32 vCPUs.", "PBEsol+U single point, 4 runs (20 atoms, spin-polarised): from 8 s (24 k-points, light settings) to 21 s (54 k-points) on 4 vCPUs (AMD EPYC), summing to 56 s.", "PBEsol+U single point, 2 runs (20 atoms, spin-polarised): 19 s (192 k-points) and 20 s (200 k-points) on 16 vCPUs (AMD EPYC).", "PBEsol+U search for the lowest filling of the orbitals, 2 runs (20 atoms, 18 k-points, spin-polarised, light settings): 9 to 93 s each on 4 vCPUs (AMD EPYC).", "PBEsol+U relaxation (20 atoms, 96 k-points, spin-polarised, 8 steps): 24 s on 16 vCPUs (AMD EPYC).", "PBEsol+U single point with band energies, 2 runs (20 atoms, 200 k-points, spin-polarised): 25 s (bands at 77 k-points) and 26 s (bands at 181 k-points) on 16 vCPUs (AMD EPYC).", "PBEsol+U DFPT permittivity and Born charges with their ground state (20 atoms, 200 k-points, 800-point k-mesh for the field's response in a reduced basis, spin-polarised): 7.9 min on 32 vCPUs (AMD EPYC).", "phono3py and FourPhonon, phonon Boltzmann transport with three-phonon scattering and randomly sampled four-phonon processes, after a fit of force constants to given forces (20 atoms, 315 three-phonon q-points): 5.0 min on 16 vCPUs (Intel Xeon).", "Together these used 143 vCPU-hours."]}}